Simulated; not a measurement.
{"formula": "Rb2SrCd2Te4", "space_group": "C2/m", "property": "refractive index and optical absorption", "method": {"name": "r²SCAN+rVV10 by independent particles, moved to HSE06's gap, without excitons, local fields, phonons or spin–orbit coupling", "program": "dft", "known_error": "In our tests on 54 crystals with direct gaps over 1.2 eV, it missed the refractive index measured below the gap by 3% on average, while Abbe numbers were about a quarter too high, and absorption near the edge was often only half the measured."}, "notes": ["If p, d or f levels of Te form a band edge, spin–orbit coupling mixes them, which can shrink the spread between polarisations.", "The onsets share the error of HSE06's gap. In our tests on 150 semiconductors to which it gave 1 to 4 eV, HSE06 missed the measured gap by 0.3 eV on average, and was up to about 1 eV too narrow in ionic ones.", "The remaining notes are on the crystal's structure and ground state.", "The gap in r²SCAN+rVV10 is typically 20 to 30% too narrow, by our tests.", "With spin–orbit coupling a gap in r²SCAN+rVV10 is usually too narrow, so it needn't be nearer the real one than the gap without."], "caution": "Some of these results are doubtful; see the notes after them.", "values": {"refractive_index_at_long_wavelengths": 2.37, "electronic_permittivity": 5.59, "refractive_index_at_589_nm": 2.61, "refractive_index_at_589_nm_by_polarisation": {"at 22° from c": 2.58, "along b": 2.61, "at 42° from a": 2.62}, "birefringence_at_long_wavelengths": 0.063, "birefringence_at_589_nm": 0.045, "abbe_number": null, "onset_of_direct_absorption_at_1_per_μm_eV": 2.3, "onset_above_band_gap_eV": 0.13, "onset_of_direct_absorption_at_10_per_μm_eV": 3.36, "direct_absorption_at_589_nm_per_μm": 0, "efficiency_of_an_ideal_solar_cell_0.5_μm_thick_by_direct_absorption_percent": 16.0}, "structure": {"cell": {"a": 17.48, "b": 4.637, "c": 8.754, "beta": 109.58}, "sites": [["Rb", "4i", 0.1247, 0, 0.5522], ["Sr", "2a", 0, 0, 0], ["Cd", "4i", 0.329, 0, 0.0207], ["Te", "4i", 0.2081, 0, 0.1901], ["Te", "4i", 0.4823, 0, 0.2517]], "relaxed_in": "r²SCAN+rVV10", "starting_structure": "a calculated one from the Alexandria database"}, "ground_state": {"method": "r²SCAN+rVV10", "program": "dft", "energy_above_hull_meV_per_atom": 0, "magnetic_order": "none"}, "notes_on_the_results": {"notes": ["Every transition is moved up by 0.39 eV, which makes the least direct gap 2.18 eV, as in HSE06. That is also its band gap, to within 0.02 eV.", "The transition across r²SCAN+rVV10's least direct gap, at Γ, is allowed: its Kane energy 2|p|²/m is 1.61 eV, as a mean over polarisations. Another strong transition lies only 0.13 eV higher, and isn't counted.", "Some polarisation reaches 1 per μm at 2.20 eV, and at 2.51 eV all of them do, a spread of 0.31 eV. The first polarisation lies at 16° from c and the last perpendicular to the bc plane, 74° apart.", "Up to 9 eV, the mean ε₂, smoothed by 0.1 eV, has a peak of 9.7 at 5.0 eV.", "The mean index rises by 0.1847 from 656 to 486 nm, for an Abbe number of 8.7, which doesn't count, since the crystal absorbs at or near those wavelengths.", "Sunlight (AM1.5G) offers 11.3 mA/cm² above the band gap of 2.16 eV, of which a film 500 nm thick on a mirror, with no reflection at its front, absorbs 9.4. With only the radiative loss of a perfect absorber with that gap, a film's efficiency would be 16.0%.", "Spin–orbit coupling, which is left out, narrows the least direct gap by 0.22 eV, and may move the onsets by as much. The absorption at 589 nm could then be much stronger."]}, "run_times": {"this_property": ["HSE06 single point with band energies (9 atoms, 36 k-points, bands at 4 k-points): 18 s on 16 vCPUs (AMD EPYC).", "r²SCAN+rVV10 single point with independent-particle optics (9 atoms, 60 k-points, 30-point k-mesh for the optics, 128 bands, k·p interpolation between the k-points): 81 s on 4 vCPUs (Intel Xeon).", "r²SCAN+rVV10 single point with independent-particle optics (9 atoms, 60 k-points, 1 k-point for the optics, 25 empty bands): 60 s on 4 vCPUs (Intel Xeon).", "Together these used 14 vCPU-minutes."]}}